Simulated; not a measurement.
{"formula": "BiMg2AlO6", "space_group": "R3", "property": "band gap", "method": {"name": "HSE06, without phonons or spin–orbit coupling, but for the values that name the coupling", "program": "dft", "known_error": "In our tests on 150 semiconductors to which it gave 1 to 4 eV, HSE06 missed the measured gap by 0.3 eV on average, and was up to about 1 eV too narrow in ionic ones."}, "notes": ["HSE06's band edges were sought on its k-mesh, at points where the ground state's bands lie at or near their edges, and where its own levels pointed to a narrower gap. So a place that symmetry doesn't fix is usually taken from those bands, and is only rough.", "The change that spin–orbit coupling makes to the gap is from HSE06 made self-consistent with it.", "Coordinates of k are in the reciprocal axes of the conventional cell."], "structure": {"cell": {"a": 5.16, "c": 13.778}, "sites": [["Bi", "3a", 0, 0, 0], ["Mg", "3a", 0, 0, 0.2084], ["Mg", "3a", 0, 0, 0.7125], ["Al", "3a", 0, 0, 0.5014], ["O", "9b", 0.0078, 0.641, 0.7715], ["O", "9b", 0.0443, 0.3807, 0.2651]], "relaxed_in": "r²SCAN", "starting_structure": "a calculated one from the Alexandria database"}, "values": {"band_gap_eV": 3.06, "gap_type": "indirect", "valence_top_at": "near k = (0.14, 0.14, 0)", "conduction_bottom_at": "Γ", "least_direct_gap_eV": 3.15, "least_direct_gap_at": "Γ", "band_gap_with_spin_orbit_eV": 3.08, "least_direct_gap_with_spin_orbit_eV": 3.17}, "ground_state": {"method": "r²SCAN", "program": "dft", "energy_above_hull_meV_per_atom": 50, "band_gap_eV": 2.13, "band_gap_with_spin_orbit_eV": 2.15, "magnetic_order": "none"}, "run_times": {"this_property": ["HSE06 single point with band energies, 2 runs (10 atoms): 9 s (50 k-points, bands at 1 k-point) and 21 s (98 k-points, bands at 3 k-points) on 16 vCPUs (AMD EPYC).", "HSE06+SOC single point with band energies (10 atoms, 50 k-points, bands at 1 k-point): 46 s on 16 vCPUs (AMD EPYC).", "Together these used 20 vCPU-minutes."]}}